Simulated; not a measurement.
{"formula": "ScSe2", "space_group": "P-1", "property": "one free layer's structure and bands, and the energy to peel it off the crystal", "method": {"name": "r²SCAN+rVV10, with HSE06 for the gap that is marked so", "program": "dft", "known_error": "In our tests its exfoliation energies lay within the wide scatter of measurements for three crystals and 35% under the one measurement for a fourth, the gaps of 11 monolayers were on average a fifth narrower than tunnelling spectra give on a substrate (which itself narrows them), and the ionisation energies of three dichalcogenides were within 0.15 eV of the usual values on a substrate, so that with the narrow gaps their affinities came out 0.4 to 0.6 eV too large, while wide-gap BN's ionisation energy was 1.5 eV too small. Those tests were all without HSE06."}, "notes": ["Here k is in the reciprocal vectors of the layer's cell.", "The layer's values leave out spin–orbit coupling.", "The shortest contact between the crystal's layers is Se–Se.", "The layer was relaxed with about 14 Å of vacuum between its images, keeping its symmetry, and wasn't tested for distortions or unstable vibrations. Its cell is converged to about 0.3% by its stress, with any steps made between relaxations in fixed cells.", "The space group and the ground state are the bulk crystal's, as are the sizes of the errors in the later notes, though their warnings about the method hold for the layer too.", "The remaining notes are on the crystal's structure and ground state.", "The gap in r²SCAN+rVV10 is typically 20 to 30% too narrow, by our tests."], "caution": "Some of these results are doubtful; see the notes after them.", "values": {"exfoliation_energy_meV_per_Å2": 22.4, "exfoliation_energy_meV_per_atom": 102, "layer_band_gap_eV": 1.92, "layer_gap_is_direct": false, "layer_least_direct_gap_eV": 2.23, "layer_valence_top_at": "a point near k = (0.2, −0.09)", "layer_conduction_bottom_at": "k = (0.5, −0.5)", "layer_band_gap_hse06_eV": 2.59, "layer_ionisation_energy_eV": 6.37, "layer_electron_affinity_eV": 4.44, "layer_magnetic_order": "none", "layer_thickness_between_outermost_nuclei_Å": 3.26, "layer_strain_when_freed_percent": {"least": -1.2, "greatest": 0.6}, "layer_spacing_in_the_crystal_Å": 5.56, "shortest_contact_between_layers_Å": 3.16}, "structure": {"free_layer": {"layer_group_in_its_standard_setting": "p-1", "cell": {"a": 3.862, "b": 7.076, "gamma": 98.36}, "columns": ["element", "x", "y", "height_Å"], "atoms": [["Sc", 0.1932, 0.291, -0.281], ["Sc", 0.8068, 0.709, 0.281], ["Se", 0.7442, 0.4581, -1.63], ["Se", 0.3682, 0.9336, -1.017], ["Se", 0.6318, 0.0663, 1.017], ["Se", 0.2558, 0.5419, 1.63]], "relaxed_in": "r²SCAN+rVV10"}, "bulk_crystal": {"cell": {"a": 3.852, "b": 5.966, "c": 7.122, "alpha": 69.81, "beta": 82.59, "gamma": 81.03}, "sites": [["Sc", "2i", 0.1973, 0.4657, 0.2272], ["Se", "2i", 0.2119, 0.7845, 0.8686], ["Se", "2i", 0.4061, 0.3044, 0.614]], "relaxed_in": "r²SCAN+rVV10", "starting_structure": "a calculated one from the Alexandria database"}}, "ground_state": {"method": "r²SCAN+rVV10", "program": "dft", "energy_above_hull_meV_per_atom": 107, "magnetic_order": "none"}, "notes_on_the_results": {"notes": ["Where the edges lie is less sure than the gap, since other valleys may come close.", "In HSE06, by the DFT code, at the same positions and without spin–orbit coupling, the layer's gap is 2.59 eV, indirect by 0.29 eV. The crystal's gap in HSE06 is 1.63 eV.", "The remaining notes are on the crystal's structure and ground state.", "Another structure of this formula, one from Alexandria in space group C2/m, lies 53 meV per atom below the crystal."]}, "run_times": {"this_property": ["r²SCAN+rVV10 single point, 15 runs (6 atoms): from 6 s to 18 s (both of those: 120 k-points) on 4 vCPUs (AMD EPYC), summing to 3.1 min.", "r²SCAN+rVV10 relaxation in a fixed cell, 5 runs (6 atoms, 24 k-points, cell with vacuum): from 12 s (7 steps) to 27 s (6 steps) on 16 vCPUs (AMD EPYC), summing to 90 s.", "r²SCAN+rVV10 single point with band energies, 3 runs (6 atoms, 24 k-points, cell with vacuum): from 11 s (bands at 85 k-points) to 16 s (bands at 128 k-points) on 16 vCPUs (AMD EPYC), summing to 39 s.", "HSE06 single point with band energies (6 atoms, 24 k-points, bands at 8 k-points, cell with vacuum): 24 s on 32 vCPUs (AMD EPYC).", "HSE06 single point with band energies (6 atoms, 112 k-points, bands at 7 k-points): 24 s on 16 vCPUs (AMD EPYC).", "Together these used 66 vCPU-minutes."]}}